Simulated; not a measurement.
{"formula": "Hf5Ge3", "space_group": "P6_3/mcm", "property": "thermal expansion", "method": {"name": "the quasi-harmonic approximation to first order (Grüneisen's relation), by finite displacements in r²SCAN", "program": "The DFT code for the forces and stresses, with our own scripts for the phonons and their sums", "known_error": "In our test of r²SCAN on 24 metals, mostly elements, the mean coefficient near 300 K was typically 10% from the measured one, and nine in ten were within 27%, while along an axis r²SCAN and PBEsol differed by up to 7 × 10⁻⁶/K in seven metals, and by 17 in a layered one."}, "notes": ["The phonons are frozen waves at 2 special wavevectors, in supercells of up to 32 atoms, with the crystal pulled and pushed by up to 0.8%.", "The modes and the stiffness are kept as at 0 K, so above 300 K a real crystal's coefficient usually rises further than these do.", "The full quasi-harmonic approximation, which lets the crystal soften as it swells and here, as a simplification, takes each frequency as a straight line in the strain, is no surer than the first order.", "In our test, a finer set of wavevectors typically moved the Grüneisen parameter of a group of modes by under 0.1, but by up to 0.4, and its mean frequency by up to 6%.", "The listed modes are at the volume of 0 K, and their Grüneisen parameters are for pressure from all sides. A single mode's is less sure than a group's, above all at a low frequency.", "In a metal the axes are much less sure than their mean.", "Left out are defects, melting and other changes of phase, and any anharmonicity beyond the modes' shift with strain.", "A mean coefficient is over the directions, and at one temperature unless a range is named. The bulk moduli are Reuss's bound. Those at 0 and 300 K are the static lattice's at those temperatures' volumes, so they have only the softening that comes from swelling. The modes are grouped by frequency, and their Grüneisen parameters are weighted by heat capacity. Those, the thermal pressures and any compliances are at the volume of 0 K with zero-point motion, and the mean coefficient is the thermal pressure over three times the modulus there.", "The values leave out spin–orbit coupling."], "structure": {"cell": {"a": 7.96, "c": 5.53}, "sites": [["Hf", "4d", "1/3", "2/3", 0], ["Hf", "6g", 0.2525, 0, 0.25], ["Ge", "6g", 0.6109, 0, 0.25]], "relaxed_in": "r²SCAN", "starting_structure": "a calculated one from the Materials Project"}, "values": {"mean_linear_expansion_at_300_K_1e-6_per_K": 7.8, "expansion_by_axis_at_300_K_1e-6_per_K": {"a": 5.6, "b": 5.6, "c": 12.3}, "thermal_pressure_by_axis_at_300_K_MPa_per_K": {"a": 2.8, "b": 2.8, "c": 4.0}, "compliances_at_0_K_per_TPa": {"S11 + S12": 2.84, "S13": -0.6, "S33": 3.91}, "mean_linear_expansion_by_temperature_1e-6_per_K": {"100 K": 5.7, "200 K": 7.4, "300 K": 7.8, "400 K": 8.0, "500 K": 8.1, "700 K": 8.2, "1000 K": 8.3, "1300 K": 8.3}, "mean_linear_expansion_from_300_to_1000_K_1e-6_per_K": 8.2, "fully_quasi_harmonic_expansion_at_300_K_1e-6_per_K": 8.2, "mean_gruneisen_parameter_at_300_K": 1.56, "mean_frequency_by_third_of_the_modes_cm-1": {"lowest": 88, "middle": 135, "highest": 217}, "gruneisen_parameter_by_third_of_the_modes": {"lowest": 1.6, "middle": 1.5, "highest": 1.6}, "part_of_mean_expansion_by_third_of_the_modes_1e-6_per_K": {"lowest": 2.8, "middle": 2.6, "highest": 2.5}, "thermal_pressure_at_300_K_MPa_per_K": 3.3, "zero_point_swelling_percent_of_volume": 0.26, "volume_at_300_K_Å3_per_atom": 19.11, "density_at_300_K_g_per_cm3": 12.06, "static_bulk_modulus_GPa": 140, "bulk_modulus_at_0_K_GPa": 139, "bulk_modulus_at_300_K_GPa": 137, "heat_capacity_at_constant_pressure_at_300_K_J_per_K_mol_atoms": 24.4, "specific_heat_at_300_K_J_per_g_K": 0.176, "electrons_part_of_heat_capacity_J_per_K_mol_atoms": 0.3, "calculated_wavevectors": [{"at": "M", "percent_of_zone": 50.0, "modes_as_cm-1_and_gruneisen_parameter": [[47, 1.3], [51, 1.2], [65, 1.5], [69, 1.6], [76, 0.7], [78, 1.2], [85, 1.4], [88, 1.9], [89, 1.3], [90, 1.6], [91, 1.8], [97, 1.5], [102, 1.8], [102, 1.8], [108, 1.5], [109, 1.4], [110, 1.6], [110, 1.6], [111, 1.5], [112, 1.6], [115, 1.5], [122, 1.3], [128, 1.5], [133, 1.7], [137, 1.6], [137, 1.4], [138, 1.7], [138, 1.5], [161, 1.9], [162, 1.8], [164, 1.8], [186, 1.59], [192, 1.64], [192, 1.69], [198, 1.26], [201, 1.45], [208, 1.4], [210, 1.41], [213, 1.51], [218, 1.46], [221, 1.49], [222, 1.5], [229, 1.59], [238, 1.68], [239, 1.6], [245, 1.6], [249, 1.59], [249, 1.6]]}, {"at": "L", "percent_of_zone": 50.0, "modes_as_cm-1_and_gruneisen_parameter": [[77, 1.3], [77, 1.3], [81, 1.4], [81, 1.4], [87, 2.1], [87, 2.1], [88, 2.5], [88, 2.5], [91, 2.2], [91, 2.2], [99, 1.2], [99, 1.2], [100, 2.0], [100, 2.0], [107, 1.3], [107, 1.3], [112, 1.4], [112, 1.4], [112, 1.2], [112, 1.2], [125, 1.3], [125, 1.3], [128, 1.6], [128, 1.6], [142, 1.5], [142, 1.5], [150, 1.4], [150, 1.4], [152, 1.6], [152, 1.6], [170, 1.76], [170, 1.76], [171, 1.6], [171, 1.6], [172, 1.74], [172, 1.74], [207, 1.45], [207, 1.45], [217, 1.53], [217, 1.53], [219, 1.53], [219, 1.53], [236, 1.61], [236, 1.61], [240, 1.6], [240, 1.6], [241, 1.62], [241, 1.62]]}]}, "ground_state": {"method": "r²SCAN", "program": "dft", "energy_above_hull_meV_per_atom": 8, "magnetic_order": "none"}, "notes_on_the_results": {"notes": ["The wavevectors were chosen by the learned potentials PET-OMAD and PET-MAD, which give 9.2 and 2.3 × 10⁻⁶/K for the mean coefficient at 300 K, on structures that the potentials relaxed and DFT didn't. To judge by them, this set may miss the mean coefficient by 0.1 × 10⁻⁶/K, and an axis by 0.4.", "No mode at these wavevectors has a negative Grüneisen parameter.", "In DFT the crystal has no imaginary mode at the wavevectors that were calculated for these numbers, near the volume that zero-point motion gives it. The electrons are smeared by 0.25 eV, which can hide an instability that comes from states near the Fermi level. The crystal is stable throughout the zone in the learned potentials PET-OMAD, PET-MAD and PET-OMat, on structures that the potentials relaxed and DFT didn't.", "A separate calculation of its harmonic spectrum, by frozen waves, found no imaginary mode at its own wavevectors."]}, "run_times": {"this_property": ["The learned potential PET-OMAD, relaxation, and quasi-harmonic phonons in supercells (16-atom unit cell): 1.8 min on 4 vCPUs (AMD EPYC).", "The learned potential PET-MAD, relaxation, and quasi-harmonic phonons in supercells (16-atom unit cell): 2.8 min on 4 vCPUs (AMD EPYC).", "The learned potential PET-OMat, relaxation, and quasi-harmonic phonons in supercells (16-atom unit cell): 1.9 min on 4 vCPUs (AMD EPYC).", "r²SCAN single point, 14 runs (16 atoms, 175 k-points): 29 to 44 s each on 4 vCPUs (AMD EPYC), summing to 8.3 min.", "r²SCAN single point, 60 runs (32 atoms): from 54 s (48 k-points) to 4.3 min (60 k-points) on 16 vCPUs, summing to 78 min.", "Together these used 22 vCPU-hours."]}}